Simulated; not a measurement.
{"subject": "A step of wet etching: the Ti–O bond of Ti(OH)₃–OTi(OH)₃, attacked in water by HF₂⁻ with NH₄⁺, with 3 further water molecules", "context": "The cluster is a free molecule that stands for one site of TiO₂, with no lattice to hold it. A metal starts with at most four neighbours here, fewer than it has in many solids, and so may react far more easily than its film. Its levels include its uptake of water, which is taken to be fast, so they aren't like for like with a nonmetal's. It can take up only the case's own few waters, which it shares with any second metal, so it may still have too few. The etchant is met in buffered HF. Clusters and etchants are crossed systematically, so this needn't be a workable etch, and one step's rate isn't a film's etch rate.", "cluster_smiles": "[OH][Ti]([OH])([OH])[O:2][Ti:1]([OH])([OH])[OH]", "etchant_smiles": "[F-:3].F.[NH4+]", "numbered_atoms": "1 is the centre, 2 leaves it, and 3 or an atom like it attacks. Protons on N, O, S and halogens are free to move, so the names are of the starting forms.", "total_charge": 0, "method": {"search": "A learned potential (OrbMol-v2), with a correction for the solvent that we fitted to DFT, searched at random for the complexes, intermediates and saddles, with protons passing directly or by way of the other molecules. It kept only paths on which the named etchant breaks the named bond, though a water may bind the centre too, and which leave the cluster's other bonds whole. So an attack by another of the molecules, on another bond or on a capping group may be faster. It also left out structures with a further bridge to a metal, which can be much lower. Most of that search ran on a quicker network that we taught to copy the potential, which then refined the lowest. A second search tried more of the waters on each metal, and other ways of sharing them and their protons, at the minima and saddles of the likelier paths, and a third did so again at those that then seemed to decide the barrier. DFT converged those that seemed clearly lower, and ωB97M-V chose among them. B3LYP-D4 binds each of a metal's ligands about 10 kJ/mol more weakly than ωB97M-V. That, and its liking for H₃O⁺, were then allowed for in choosing those forms, the paths and the side wells. All structures are closed shells, so no path by way of radicals, or of the solid's own electrons and holes, was searched.", "structures_and_vibrations": "B3LYP-D4 in PySCF, in a C-PCM continuum of water with SMD's radii (but at least 2 Å for metals), then converged the lowest candidates, followed each saddle downhill to both its ends by relaxations in short steps, and gave the vibrations, by differences of its forces. Its basis is def2-SVP on H to F, and def2-TZVP on heavier atoms without the main groups' f functions, with diffuse functions on N, chalcogens and halogens. Every structure, vibration and energy here is from DFT or beyond. ", "energies": "Final energies are single points by PySCF, in the def2-TZVPD basis with density fitting, in SMD's continuum of water at 25 °C, with SMD18's radii for Br and I and at least 2 Å for each metal. Elements past Kr have def2's scalar-relativistic core potentials, and there is no other relativity, no spin–orbit coupling and no counterpoise correction. The second continuum is C-PCM, with 1.2 times the van der Waals radii (1.32 Å for H, and at least 2.4 Å for metals) and no surface tensions. The values in a vacuum are on the same structures. There most ions with two or more negative charges don't bind their last electrons, which only the basis holds in. CCSD(T) is a composite estimate of its basis limit in a vacuum, with ωB97M-V's solvation energy added: Hartree–Fock in quadruple zeta, MP2's correlation extrapolated from triple and quadruple zeta (both by PySCF), and Psi4's DLPNO-CCSD(T) less its local MP2 in triple zeta, with its normal cut-offs, but for a tight one on pairs and looser ones on triples. The bases are jun-cc-pV(n+d)Z for H, B to F and Al to Cl, cc-pwCVnZ for the d block, and aug-cc-pwCVnZ less its highest diffuse shell for the heavier p block, with core potentials from Cu on. The d block's outer cores and the heavier p block's d shells are correlated, and other cores are frozen. On 14 small reactions of ours, the local approximation was 0.014 eV (0.6% of their mean size) from canonical CCSD(T) on average, and at most 0.04 eV (3%), and bound every complex a little too weakly.", "charges_and_bond_orders": "Charges, Wiberg's bond orders (both in intrinsic atomic orbitals) and frontier levels are ωB97M-V's in SMD. Atoms are numbered by their lines in that point's own structure, and angles are in degrees.", "free_energies": "A free energy adds to each method's energy the zero-point and thermal terms of a rigid rotor and harmonic oscillator, with Grimme's free-rotor entropy for soft modes, at 1 mol/L. Each state is the lowest arrangement that was found for it, with no symmetry number or entropy of conformers, so values are for one bond. Changes of conformer and of hydrogen bonds, the moves of protons away from an intermediate's centre or within the reactants' and products' complexes, and a metal's uptake of water are all taken to be fast.", "barriers_and_rates": "The barrier is the largest rise in free energy along the path, from the separate reactants, their complex, or any intermediate that is reached before that rise's top. B3LYP-D4, with estimated thermal terms, judges which minima off the path are so reached. But where such a minimum seemed deep enough to raise the barrier, and its way in lay within about 30 kJ/mol of that top, ωB97M-V at 25 °C settles it for all methods. Every method's barrier is along the path that is lowest by ωB97M-V, which needn't be its own lowest. Rates are Eyring's, with no tunnelling or recrossing. The continuum is that of pure water at 25 °C at every temperature, which is a rough stand-in for a hot or concentrated bath, and its own entropy is counted in the energy. Bringing molecules together costs a gas's entropy here, so a barrier from the separate reactants probably grows too fast with temperature, by roughly 15 kJ/mol in 100 K, and these rates give no reliable activation energy."}, "known_errors": "These calculations missed their check against measurements, in every method. On 31 measured rates of molecules in water, ωB97M-V's barriers are 13 kJ/mol (17%) off on average, which is over a hundredfold in rate. It orders 49 of 53 clearly different pairs of molecules' rates rightly, but its differences are about as far off as the measured ones are large. Against 19 etch rates of Si, Ge and their compounds, each taken as one site's barrier, it's 27 kJ/mol (30%) off, and orders only 16 of 21 clear pairs rightly, so it doesn't predict selectivities. Its 22 activation energies are 30 kJ/mol (51%) too low on average. No molecule tested an oxidation, fluoride's attack on Si, or any bond of Si or Ge but Si–O, and nothing tested HfO₂, ZrO₂, a low-k film or any III–V compound but AlN. For metals, ωB97M-V's barriers are 15 kJ/mol (29%) too low on average for eight exchanges on dissolved Al and Ga. Against nine etch rates of metals' oxides they are 44 (54%) too low, and order only 8 of 14 clear pairs rightly. In our own tests, three new searches in place of the one, with an earlier and less thorough way of following them up, moved 102 barriers by 4 kJ/mol (6%) on average, 13 of them by over 10, and by at most 26. Converging and vibrating the structures again in a triple-zeta basis on every atom moved 21 smaller cases' barriers by 1.2 kJ/mol (1.4%) on average, and by at most 4. The forces leave out the grid's response. Adding it, on a finer grid, moved 34 structures' free energies by 0.3 kJ/mol on average (0.4% of a typical barrier), and by at most 3.", "separate_reactants": {"about": "The zero of every level is the cluster alone at 1 mol/L, and the etchant together with its waters at 1 mol/L, each in the continuum. That leaves out the coming together of HF₂⁻ and NH₄⁺ from a dilute bath, whose free energy is +11 kJ/mol by ωB97M-V at 1 mol/L, from three waters round each. Its metal has taken up no more water there, so the other levels include any that it then binds.", "cluster": {"centre": "Ti6", "centre's_charge": 1.53, "centre's_neighbours": [{"atoms": "Ti6–O5", "group": "O(Ti), which leaves", "length_ang": 1.803, "bond_order": 0.99, "charge": -0.75, "hydrogen_bonds_accepted": 0}, {"atoms": "Ti6–O7", "group": "OH", "length_ang": 1.813, "bond_order": 0.99, "charge": -0.79, "hydrogen_bonds_accepted": 0, "angle_from_the_leaving_atom": 113}, {"atoms": "Ti6–O8", "group": "OH", "length_ang": 1.843, "bond_order": 0.87, "charge": -0.8, "hydrogen_bonds_accepted": 1, "angle_from_the_leaving_atom": 102}, {"atoms": "Ti6–O9", "group": "OH", "length_ang": 1.822, "bond_order": 0.96, "charge": -0.8, "hydrogen_bonds_accepted": 0, "angle_from_the_leaving_atom": 112}], "highest_filled_eV": -11.124, "lowest_empty_eV": 0.459}, "etchant_with_its_waters": {"molecules": "HF₂⁻ + NH₄⁺ + 3 H₂O", "highest_filled_eV": -11.541}}, "mechanism": "binding first: the metal takes a new group, beside its waters or in place of one, and the bond breaks afterwards", "lowest_path_found": [{"point": "the reactants' complex", "molecules": "Ti₂H₁₃O₁₀⁺ + 2 F⁻ + NH₄⁺", "free_energy_at_25_C_kJ_per_mol": {"ωB97M-V": 3.5, "PBE0-D3(BJ)": 15.0, "r²SCAN-D4": -7.4, "LC-ωPBE-D3(BJ)": 8.0, "ωB97M-V in C-PCM": -3.5}, "energy_without_thermal_terms_by_ωB97M-V_kJ_per_mol": -92.6, "centre": "Ti6", "centre's_charge": 1.5, "centre's_neighbours": [{"atoms": "Ti6–O5", "group": "O(Ti), which leaves", "length_ang": 1.871, "bond_order": 0.77, "charge": -0.71, "hydrogen_bonds_accepted": 0}, {"atoms": "Ti6–O4", "group": "OH", "length_ang": 1.858, "bond_order": 0.91, "charge": -0.82, "hydrogen_bonds_accepted": 0, "angle_from_the_leaving_atom": 140}, {"atoms": "Ti6–O8", "group": "OH₂", "length_ang": 2.183, "bond_order": 0.3, "charge": -0.74, "hydrogen_bonds_accepted": 0, "angle_from_the_leaving_atom": 80}, {"atoms": "Ti6–O13", "group": "OH", "length_ang": 1.785, "bond_order": 1.12, "charge": -0.78, "hydrogen_bonds_accepted": 0, "angle_from_the_leaving_atom": 110}, {"atoms": "Ti6–O14", "group": "OH", "length_ang": 1.915, "bond_order": 0.72, "charge": -0.83, "hydrogen_bonds_accepted": 1, "angle_from_the_leaving_atom": 89}]}, {"point": "saddle 1", "what": "Between the two ends of its descents, Ti6–F10 forms and H30 moves from F10 to F11.", "unstable_mode_per_cm": "80i", "that_mode_mostly_changes": ["Ti6–F10"], "free_energy_at_25_C_kJ_per_mol": {"ωB97M-V": 6.0, "PBE0-D3(BJ)": 19.7, "r²SCAN-D4": -1.2, "LC-ωPBE-D3(BJ)": 14.5, "ωB97M-V in C-PCM": 0.0}, "energy_without_thermal_terms_by_ωB97M-V_kJ_per_mol": -78.6, "centre": "Ti6", "centre's_charge": 1.48, "centre's_neighbours": [{"atoms": "Ti6–O5", "group": "O(Ti), which leaves", "length_ang": 1.758, "bond_order": 1.13, "charge": -0.74, "hydrogen_bonds_accepted": 0}, {"atoms": "Ti6–O7", "group": "OH", "length_ang": 1.847, "bond_order": 0.9, "charge": -0.82, "hydrogen_bonds_accepted": 0, "angle_from_the_leaving_atom": 121}, {"atoms": "Ti6–O8", "group": "OH", "length_ang": 1.882, "bond_order": 0.79, "charge": -0.82, "hydrogen_bonds_accepted": 1, "angle_from_the_leaving_atom": 95}, {"atoms": "Ti6–O9", "group": "OH", "length_ang": 1.835, "bond_order": 0.94, "charge": -0.83, "hydrogen_bonds_accepted": 0, "angle_from_the_leaving_atom": 115}, {"atoms": "Ti6–F10", "group": "FH", "length_ang": 2.557, "bond_order": 0.11, "charge": -0.59, "hydrogen_bonds_accepted": 1, "angle_from_the_leaving_atom": 75}], "other_changing_bonds": [{"atoms": "F10–H30", "length_ang": 1.136, "bond_order": 0.41}, {"atoms": "F11–H30", "length_ang": 1.154, "bond_order": 0.4}]}, {"point": "intermediate 1", "what": "an intermediate with the bond whole, and a new group other than water on the metal", "molecules": "Ti₂H₁₁O₉F + F⁻ + NH₄⁺ + H₂O", "free_energy_at_25_C_kJ_per_mol": {"ωB97M-V": -31.4, "PBE0-D3(BJ)": -10.6, "r²SCAN-D4": -34.6, "LC-ωPBE-D3(BJ)": -26.5, "ωB97M-V in C-PCM": -40.5}, "energy_without_thermal_terms_by_ωB97M-V_kJ_per_mol": -130.4, "centre": "Ti6", "centre's_charge": 1.48, "centre's_neighbours": [{"atoms": "Ti6–O5", "group": "O(Ti), which leaves", "length_ang": 1.752, "bond_order": 1.27, "charge": -0.7, "hydrogen_bonds_accepted": 0}, {"atoms": "Ti6–O7", "group": "OH₂", "length_ang": 2.234, "bond_order": 0.26, "charge": -0.74, "hydrogen_bonds_accepted": 0, "angle_from_the_leaving_atom": 92}, {"atoms": "Ti6–O8", "group": "OH", "length_ang": 1.891, "bond_order": 0.79, "charge": -0.81, "hydrogen_bonds_accepted": 1, "angle_from_the_leaving_atom": 97}, {"atoms": "Ti6–O9", "group": "OH", "length_ang": 1.922, "bond_order": 0.7, "charge": -0.84, "hydrogen_bonds_accepted": 1, "angle_from_the_leaving_atom": 97}, {"atoms": "Ti6–F10", "group": "F", "length_ang": 1.874, "bond_order": 0.64, "charge": -0.59, "hydrogen_bonds_accepted": 0, "angle_from_the_leaving_atom": 102}, {"atoms": "Ti6–O13", "group": "OH₂", "length_ang": 2.314, "bond_order": 0.2, "charge": -0.73, "hydrogen_bonds_accepted": 0, "angle_from_the_leaving_atom": 174}], "imaginary_modes_counted_as_real_per_cm": ["18i"]}, {"point": "saddle 2", "what": "Between the two ends of its descents, Ti6–F11 forms.", "unstable_mode_per_cm": "79i", "that_mode_mostly_changes": ["Ti6–F11"], "free_energy_at_25_C_kJ_per_mol": {"ωB97M-V": -18.6, "PBE0-D3(BJ)": -12.3, "r²SCAN-D4": -22.8, "LC-ωPBE-D3(BJ)": -17.3, "ωB97M-V in C-PCM": -24.1}, "energy_without_thermal_terms_by_ωB97M-V_kJ_per_mol": -115.1, "centre": "Ti6", "centre's_charge": 1.43, "centre's_neighbours": [{"atoms": "Ti6–O5", "group": "O(Ti), which leaves", "length_ang": 1.899, "bond_order": 0.7, "charge": -0.75, "hydrogen_bonds_accepted": 0}, {"atoms": "Ti6–O7", "group": "OH₂", "length_ang": 2.132, "bond_order": 0.33, "charge": -0.74, "hydrogen_bonds_accepted": 0, "angle_from_the_leaving_atom": 148}, {"atoms": "Ti6–O8", "group": "O", "length_ang": 1.658, "bond_order": 1.82, "charge": -0.69, "hydrogen_bonds_accepted": 1, "angle_from_the_leaving_atom": 108}, {"atoms": "Ti6–O9", "group": "OH₂", "length_ang": 2.144, "bond_order": 0.33, "charge": -0.73, "hydrogen_bonds_accepted": 0, "angle_from_the_leaving_atom": 86}, {"atoms": "Ti6–F10", "group": "F", "length_ang": 1.87, "bond_order": 0.64, "charge": -0.58, "hydrogen_bonds_accepted": 0, "angle_from_the_leaving_atom": 95}, {"atoms": "Ti6–F11", "group": "F", "length_ang": 2.784, "bond_order": 0.07, "charge": -0.69, "hydrogen_bonds_accepted": 3, "angle_from_the_leaving_atom": 89}]}, {"point": "intermediate 2", "what": "an intermediate with the bond whole, and a new group other than water on the metal", "molecules": "Ti₂H₁₁O₉F₂⁻ + NH₄⁺ + H₂O", "free_energy_at_25_C_kJ_per_mol": {"ωB97M-V": -69.1, "PBE0-D3(BJ)": -43.5, "r²SCAN-D4": -71.2, "LC-ωPBE-D3(BJ)": -57.1, "ωB97M-V in C-PCM": -79.0}, "energy_without_thermal_terms_by_ωB97M-V_kJ_per_mol": -156.8, "centre": "Ti6", "centre's_charge": 1.5, "centre's_neighbours": [{"atoms": "Ti6–O5", "group": "O(Ti), which leaves", "length_ang": 1.757, "bond_order": 1.2, "charge": -0.71, "hydrogen_bonds_accepted": 0}, {"atoms": "Ti6–O7", "group": "OH₂", "length_ang": 2.333, "bond_order": 0.19, "charge": -0.73, "hydrogen_bonds_accepted": 0, "angle_from_the_leaving_atom": 176}, {"atoms": "Ti6–O8", "group": "OH", "length_ang": 1.924, "bond_order": 0.71, "charge": -0.84, "hydrogen_bonds_accepted": 1, "angle_from_the_leaving_atom": 94}, {"atoms": "Ti6–O9", "group": "OH", "length_ang": 1.951, "bond_order": 0.65, "charge": -0.86, "hydrogen_bonds_accepted": 1, "angle_from_the_leaving_atom": 99}, {"atoms": "Ti6–F10", "group": "F", "length_ang": 1.926, "bond_order": 0.54, "charge": -0.6, "hydrogen_bonds_accepted": 1, "angle_from_the_leaving_atom": 96}, {"atoms": "Ti6–F11", "group": "F", "length_ang": 1.931, "bond_order": 0.53, "charge": -0.6, "hydrogen_bonds_accepted": 1, "angle_from_the_leaving_atom": 97}]}, {"point": "saddle 3", "what": "Between the two ends of its descents, H19 moves from O15 to O5.", "unstable_mode_per_cm": "662i", "that_mode_mostly_changes": ["O5–H19", "O15–H19"], "free_energy_at_25_C_kJ_per_mol": {"ωB97M-V": -9.8, "PBE0-D3(BJ)": -14.0, "r²SCAN-D4": -20.1, "LC-ωPBE-D3(BJ)": -18.8, "ωB97M-V in C-PCM": -5.5}, "energy_without_thermal_terms_by_ωB97M-V_kJ_per_mol": -94.0, "centre": "Ti6", "centre's_charge": 1.48, "centre's_neighbours": [{"atoms": "Ti6–O5", "group": "O(Ti), which leaves", "length_ang": 1.933, "bond_order": 0.63, "charge": -0.85, "hydrogen_bonds_accepted": 1}, {"atoms": "Ti6–O7", "group": "O", "length_ang": 1.668, "bond_order": 1.73, "charge": -0.74, "hydrogen_bonds_accepted": 1, "angle_from_the_leaving_atom": 110}, {"atoms": "Ti6–O9", "group": "OH₂", "length_ang": 2.197, "bond_order": 0.27, "charge": -0.7, "hydrogen_bonds_accepted": 1, "angle_from_the_leaving_atom": 82}, {"atoms": "Ti6–F10", "group": "F", "length_ang": 1.87, "bond_order": 0.63, "charge": -0.6, "hydrogen_bonds_accepted": 0, "angle_from_the_leaving_atom": 137}, {"atoms": "Ti6–F11", "group": "F", "length_ang": 1.897, "bond_order": 0.58, "charge": -0.58, "hydrogen_bonds_accepted": 1, "angle_from_the_leaving_atom": 92}], "other_changing_bonds": [{"atoms": "O5–H19", "length_ang": 1.26, "bond_order": 0.36}, {"atoms": "O15–H19", "length_ang": 1.165, "bond_order": 0.46}]}, {"point": "intermediate 3", "what": "an intermediate with the bond whole, and a new group other than water on the metal", "molecules": "Ti₂H₉O₈F₂⁻ + NH₄⁺ + 2 H₂O", "free_energy_at_25_C_kJ_per_mol": {"ωB97M-V": -48.8, "PBE0-D3(BJ)": -27.9, "r²SCAN-D4": -46.0, "LC-ωPBE-D3(BJ)": -43.0, "ωB97M-V in C-PCM": -55.1}, "energy_without_thermal_terms_by_ωB97M-V_kJ_per_mol": -148.1, "centre": "Ti6", "centre's_charge": 1.46, "centre's_neighbours": [{"atoms": "Ti6–O5", "group": "OH(Ti), which leaves", "length_ang": 2.037, "bond_order": 0.46, "charge": -0.83, "hydrogen_bonds_accepted": 0}, {"atoms": "Ti6–O7", "group": "O", "length_ang": 1.667, "bond_order": 1.77, "charge": -0.72, "hydrogen_bonds_accepted": 1, "angle_from_the_leaving_atom": 96}, {"atoms": "Ti6–O8", "group": "OH₂", "length_ang": 2.458, "bond_order": 0.15, "charge": -0.78, "hydrogen_bonds_accepted": 0, "angle_from_the_leaving_atom": 80}, {"atoms": "Ti6–O9", "group": "OH₂", "length_ang": 2.181, "bond_order": 0.3, "charge": -0.73, "hydrogen_bonds_accepted": 0, "angle_from_the_leaving_atom": 85}, {"atoms": "Ti6–F10", "group": "F", "length_ang": 1.901, "bond_order": 0.57, "charge": -0.59, "hydrogen_bonds_accepted": 1, "angle_from_the_leaving_atom": 88}, {"atoms": "Ti6–F11", "group": "F", "length_ang": 1.879, "bond_order": 0.63, "charge": -0.6, "hydrogen_bonds_accepted": 0, "angle_from_the_leaving_atom": 160}]}, {"point": "saddle 4", "what": "Between the two ends of its descents, Ti6–O5 breaks.", "unstable_mode_per_cm": "94i", "that_mode_mostly_changes": ["O5–Ti6"], "free_energy_at_25_C_kJ_per_mol": {"ωB97M-V": -22.3, "PBE0-D3(BJ)": -0.6, "r²SCAN-D4": -25.5, "LC-ωPBE-D3(BJ)": -12.6, "ωB97M-V in C-PCM": -33.4}, "energy_without_thermal_terms_by_ωB97M-V_kJ_per_mol": -107.6, "centre": "Ti6", "centre's_charge": 1.57, "centre's_neighbours": [{"atoms": "Ti6–O5", "group": "OH(Ti), which leaves", "length_ang": 2.894, "bond_order": 0.07, "charge": -0.83, "hydrogen_bonds_accepted": 1}, {"atoms": "Ti6–O7", "group": "OH", "length_ang": 1.824, "bond_order": 1.0, "charge": -0.77, "hydrogen_bonds_accepted": 0, "angle_from_the_leaving_atom": 174}, {"atoms": "Ti6–O8", "group": "OH", "length_ang": 1.902, "bond_order": 0.75, "charge": -0.82, "hydrogen_bonds_accepted": 1, "angle_from_the_leaving_atom": 83}, {"atoms": "Ti6–O9", "group": "OH", "length_ang": 1.918, "bond_order": 0.69, "charge": -0.83, "hydrogen_bonds_accepted": 1, "angle_from_the_leaving_atom": 78}, {"atoms": "Ti6–F10", "group": "F", "length_ang": 1.892, "bond_order": 0.6, "charge": -0.59, "hydrogen_bonds_accepted": 1, "angle_from_the_leaving_atom": 84}, {"atoms": "Ti6–F11", "group": "F", "length_ang": 1.862, "bond_order": 0.65, "charge": -0.57, "hydrogen_bonds_accepted": 0, "angle_from_the_leaving_atom": 67}]}, {"point": "the products' complex", "molecules": "TiH₅O₄F₂⁻ + TiH₆O₅ + NH₄⁺ + H₂O", "free_energy_at_25_C_kJ_per_mol": {"ωB97M-V": -31.6, "PBE0-D3(BJ)": -12.7, "r²SCAN-D4": -33.0, "LC-ωPBE-D3(BJ)": -26.1, "ωB97M-V in C-PCM": -37.0}, "energy_without_thermal_terms_by_ωB97M-V_kJ_per_mol": -118.4, "centre": "Ti6", "centre's_charge": 1.45, "centre's_neighbours": [{"atoms": "Ti6–O5", "group": "OH(Ti), which leaves", "length_ang": 6.306, "bond_order": 0, "charge": -0.79, "hydrogen_bonds_accepted": 0}, {"atoms": "Ti6–O7", "group": "O", "length_ang": 1.68, "bond_order": 1.68, "charge": -0.73, "hydrogen_bonds_accepted": 1}, {"atoms": "Ti6–O8", "group": "OH₂", "length_ang": 2.492, "bond_order": 0.13, "charge": -0.76, "hydrogen_bonds_accepted": 0}, {"atoms": "Ti6–O9", "group": "OH₂", "length_ang": 2.204, "bond_order": 0.27, "charge": -0.73, "hydrogen_bonds_accepted": 0}, {"atoms": "Ti6–F10", "group": "F", "length_ang": 1.931, "bond_order": 0.51, "charge": -0.61, "hydrogen_bonds_accepted": 1}, {"atoms": "Ti6–F11", "group": "F", "length_ang": 1.873, "bond_order": 0.64, "charge": -0.6, "hydrogen_bonds_accepted": 0}, {"atoms": "Ti6–O14", "group": "OH", "length_ang": 1.931, "bond_order": 0.69, "charge": -0.86, "hydrogen_bonds_accepted": 1}]}], "barrier": {"at_25_C_kJ_per_mol": {"ωB97M-V": 59.3, "PBE0-D3(BJ)": 42.8, "r²SCAN-D4": 51.1, "LC-ωPBE-D3(BJ)": 44.5, "ωB97M-V in C-PCM": 73.5}, "range_over_the_methods_kJ_per_mol": 30.7, "that_range_as_percent_of_ωB97M-V's_barrier": 52, "by_ωB97M-V_it_runs": "from intermediate 2 to saddle 3", "its_parts_by_ωB97M-V_kJ_per_mol": {"energy_in_a_vacuum": 82.6, "the_continuum": -19.8, "zero_point_energy": -2.2, "thermal_enthalpy": -3.5, "minus_T_times_entropy": 2.1}, "the_same_rise_by_the_structures'_B3LYP-D4_kJ_per_mol": 8.1}, "rates": [{"celsius": 25, "barrier_by_ωB97M-V_kJ_per_mol": 59.3, "log10_of_the_rate_per_second_with_1_mol_per_L_of_etchant_with_its_parts_together": {"ωB97M-V": 2.4, "PBE0-D3(BJ)": 5.3, "r²SCAN-D4": 3.8, "LC-ωPBE-D3(BJ)": 5.0, "ωB97M-V in C-PCM": -0.1}}, {"celsius": 80, "barrier_by_ωB97M-V_kJ_per_mol": 60.3, "log10_of_the_rate_per_second_with_1_mol_per_L_of_etchant_with_its_parts_together": {"ωB97M-V": 3.9, "PBE0-D3(BJ)": 6.4, "r²SCAN-D4": 5.2, "LC-ωPBE-D3(BJ)": 6.2, "ωB97M-V in C-PCM": 1.9}}], "another_path": {"mechanism": "binding first: the metal takes a new group, beside its waters or in place of one, and the bond breaks afterwards", "points": ["the reactants' complex", "saddle 1", "intermediate 1", "saddle 2", "intermediate 2", {"point": "saddle 5", "what": "Between the two ends of its descents, Ti6–O5 breaks.", "unstable_mode_per_cm": "91i", "that_mode_mostly_changes": ["O5–Ti6"], "free_energy_at_25_C_kJ_per_mol": {"ωB97M-V": -7.4, "PBE0-D3(BJ)": 12.2, "r²SCAN-D4": -13.3, "LC-ωPBE-D3(BJ)": -1.6, "ωB97M-V in C-PCM": -15.0}, "energy_without_thermal_terms_by_ωB97M-V_kJ_per_mol": -100.2, "centre": "Ti6", "centre's_charge": 1.58, "centre's_neighbours": [{"atoms": "Ti6–O5", "group": "O(Ti), which leaves", "length_ang": 2.766, "bond_order": 0.1, "charge": -0.71, "hydrogen_bonds_accepted": 1}, {"atoms": "Ti6–O7", "group": "OH", "length_ang": 1.841, "bond_order": 0.95, "charge": -0.8, "hydrogen_bonds_accepted": 0, "angle_from_the_leaving_atom": 68}, {"atoms": "Ti6–O8", "group": "OH", "length_ang": 1.928, "bond_order": 0.7, "charge": -0.83, "hydrogen_bonds_accepted": 1, "angle_from_the_leaving_atom": 89}, {"atoms": "Ti6–O9", "group": "OH", "length_ang": 1.938, "bond_order": 0.67, "charge": -0.83, "hydrogen_bonds_accepted": 1, "angle_from_the_leaving_atom": 77}, {"atoms": "Ti6–F10", "group": "F", "length_ang": 1.908, "bond_order": 0.57, "charge": -0.6, "hydrogen_bonds_accepted": 1, "angle_from_the_leaving_atom": 86}, {"atoms": "Ti6–F11", "group": "F", "length_ang": 1.815, "bond_order": 0.79, "charge": -0.51, "hydrogen_bonds_accepted": 0, "angle_from_the_leaving_atom": 172}]}, "the products' complex"], "barrier_at_25_C_kJ_per_mol": {"ωB97M-V": 61.7, "PBE0-D3(BJ)": 55.6, "r²SCAN-D4": 57.9, "LC-ωPBE-D3(BJ)": 55.5, "ωB97M-V in C-PCM": 64.0}}, "net_reaction": {"about": "That bond's reaction with the neutral reagent, between separate molecules in the continuum with no explicit water, each at 1 mol/L but for water, which is pure. Against eight measured equilibria, ωB97M-V's net reactions are 28 kJ/mol (109%) too favourable for the four in which HF replaces a borate's OH, and 6 (47%) off on average for the rest. Against the NBS tables (Wagman et al., J. Phys. Chem. Ref. Data 11, Suppl. 2, 1982), ωB97M-V in SMD hydrates a lone HF 14 kJ/mol (43%) too weakly, and a water 4 kJ/mol (16%) too strongly, which by itself makes the side with HF too high.", "smiles": "F + [OH][Ti]([OH])([OH])[O][Ti]([OH])([OH])[OH] >> [OH][Ti]([OH])([OH])[F] + [OH][Ti]([OH])([OH])[OH]", "free_energy_at_25_C_kJ_per_mol": {"ωB97M-V": -37.7, "PBE0-D3(BJ)": -33.2, "r²SCAN-D4": -36.6, "LC-ωPBE-D3(BJ)": -39.4, "CCSD(T)": -19.1, "ωB97M-V in C-PCM": -35.1}, "energy_without_thermal_terms_by_ωB97M-V_kJ_per_mol": -18.0}, "starts_in_the_search": 9549, "doubts": ["Some of these results are doubtful; see the notes after them."], "series": ["M(OH)₃–OM(OH)₃, in which what changes is the element M", "Ti(OH)₃–OTi(OH)₃ with each etchant"], "structures_ang": {"the separate cluster": ["O -1.790 0.089 1.139", "Ti -1.067 1.429 0.166", "O -0.587 2.858 1.194", "O -2.197 2.038 -1.131", "O 0.405 0.627 -0.563", "Ti 1.207 -0.985 -0.468", "O 2.856 -0.917 0.282", "O 0.030 -1.947 0.574", "O 1.415 -1.752 -2.107", "H -1.312 -0.775 1.121", "H -0.229 2.789 2.094", "H -2.827 1.477 -1.610", "H 3.134 -0.312 0.989", "H 0.258 -2.747 1.076", "H 0.703 -1.872 -2.757"], "the reactants' complex": ["O -0.142 1.590 1.801", "Ti 0.959 0.886 0.098", "O -0.036 2.111 -0.833", "O -2.583 -2.960 -0.388", "O -0.002 -0.603 -0.091", "Ti -1.718 -1.319 -0.295", "O 2.340 2.486 0.875", "O -1.276 -2.000 1.730", "O 1.991 -0.143 1.730", "F -2.279 2.276 0.585", "F 0.026 -0.507 3.297", "N 1.052 -1.019 -3.137", "O -2.955 -0.099 0.116", "O -1.512 -1.144 -2.191", "O 2.316 0.548 -1.133", "H -0.240 0.865 2.478", "H -0.943 2.292 -0.476", "H 2.744 3.053 0.198", "H -2.000 -2.426 2.212", "H -0.777 -1.407 2.383", "H -2.721 0.879 0.296", "H 1.899 3.091 1.495", "H 1.096 -0.598 -4.070", "H 1.455 -1.960 -3.180", "H 1.601 -0.437 -2.464", "H 0.045 -1.078 -2.811", "H -2.161 -3.814 -0.209", "H 1.323 -0.383 2.446", "H -1.053 1.872 1.489", "H -2.152 -1.606 -2.754", "H 3.019 1.175 -1.360", "H 2.683 0.380 2.164"], "saddle 1": ["O -0.506 1.601 1.797", "Ti 0.908 1.288 0.669", "O 1.996 0.186 1.770", "O -0.225 2.327 -0.977", "O 0.201 -0.250 -0.162", "Ti -0.203 -1.393 -1.436", "O 0.212 -3.186 -1.285", "O 1.097 -0.749 -2.635", "O -1.803 -1.091 -2.281", "F -1.706 -2.026 0.533", "F -2.646 -0.070 1.262", "N 0.587 -2.161 2.218", "O 2.377 1.036 -1.055", "O 1.807 2.899 0.908", "O -2.717 1.253 -1.069", "H -1.296 1.024 1.704", "H 2.511 0.607 2.474", "H -0.290 3.283 -0.833", "H -1.160 1.999 -1.047", "H 1.362 -1.248 -3.422", "H -2.272 -0.266 -2.018", "H 0.769 -3.550 -0.580", "H 0.315 -2.273 3.200", "H 1.150 -1.277 2.099", "H 1.154 -2.969 1.938", "H -0.262 -2.119 1.621", "H 2.622 1.847 -1.525", "H 2.017 0.415 -1.742", "H 2.511 3.292 0.372", "H -2.179 -1.059 0.896", "H -3.508 1.795 -1.212", "H -2.822 0.836 -0.181"], "intermediate 1": ["O -0.918 3.010 0.937", "Ti 0.371 1.811 0.266", "O 1.702 1.987 1.258", "O 1.234 0.637 -1.330", "O -0.365 0.151 0.901", "Ti -0.746 -1.539 0.645", "O -2.290 -1.030 -0.888", "O 0.480 -2.245 1.899", "O 0.332 -1.786 -0.927", "F -2.294 -1.748 1.681", "F 0.271 1.966 -3.347", "N 2.539 -0.449 2.345", "O -1.382 -3.697 0.101", "O 0.846 3.275 -1.275", "O -1.602 1.462 -1.590", "H -0.686 3.548 1.707", "H -1.812 -4.195 0.813", "H 0.966 0.972 -2.228", "H -2.098 -0.112 -1.225", "H -0.027 -2.236 -1.705", "H 0.927 -0.320 -1.270", "H 0.633 2.913 -2.197", "H 1.782 -1.169 2.205", "H 3.389 -0.751 1.857", "H 2.232 0.480 1.961", "H 2.749 -0.357 3.344", "H 0.622 -3.203 1.947", "H -0.685 -4.278 -0.244", "H 0.344 4.099 -1.173", "H -3.177 -0.986 -0.498", "H -1.048 1.644 -2.396", "H -2.288 2.145 -1.574"], "saddle 2": ["O 1.319 3.277 1.617", "Ti 2.190 1.971 0.601", "O 3.974 1.873 1.040", "O 2.084 2.396 -1.162", "O 1.318 0.480 0.933", "Ti -0.020 -0.863 0.816", "O -1.910 -1.474 0.042", "O 0.638 -2.296 1.326", "O 0.567 -1.066 -1.236", "F -0.993 -0.260 2.295", "F -1.704 1.014 -0.364", "N -1.395 2.525 1.786", "O -1.028 -3.177 -1.871", "O 0.230 -4.664 0.002", "O -0.107 1.293 -2.321", "H 1.542 4.217 1.527", "H 4.336 1.257 1.696", "H 1.309 2.073 -1.690", "H -1.839 -2.096 -0.723", "H 0.110 -1.816 -1.687", "H 0.395 -0.257 -1.788", "H -0.343 -5.225 0.546", "H -1.581 2.012 0.881", "H -0.425 2.913 1.766", "H -2.076 3.275 1.935", "H -1.460 1.833 2.541", "H -0.625 -3.871 -1.286", "H -1.355 -3.623 -2.666", "H 0.397 -3.857 0.551", "H -2.184 -0.585 -0.307", "H -0.828 1.287 -1.621", "H -0.535 1.436 -3.178"], "intermediate 2": ["O 0.695 2.526 1.228", "Ti 1.405 1.399 -0.132", "O 3.196 1.878 0.055", "O 1.008 2.339 -1.648", "O -0.208 0.382 -0.139", "Ti -1.008 -1.180 -0.237", "O -2.144 -3.217 -0.226", "O 0.012 -1.938 1.207", "O 0.189 -2.061 -1.500", "F -2.484 -0.727 0.916", "F -2.134 -0.790 -1.756", "N -1.373 1.268 2.572", "O 2.141 -0.279 -1.396", "O 1.901 -0.113 1.487", "O -1.121 1.352 -3.110", "H 1.324 2.995 1.797", "H 3.886 1.438 0.572", "H 0.233 2.044 -2.189", "H -2.043 -3.730 -1.044", "H 0.136 -2.896 1.276", "H -0.144 -2.103 -2.409", "H 2.793 -0.488 1.452", "H -2.062 1.949 2.909", "H -0.595 1.765 2.058", "H -0.979 0.772 3.379", "H -1.838 0.577 1.949", "H 1.460 -1.016 -1.481", "H 2.957 -0.695 -1.081", "H 1.268 -0.891 1.444", "H -3.102 -3.136 -0.092", "H -1.523 0.596 -2.624", "H -1.845 1.983 -3.236"], "saddle 3": ["O 0.590 2.608 0.676", "Ti 0.515 1.047 1.763", "O 2.184 0.753 2.599", "O -0.711 1.140 2.886", "O 0.123 -0.330 0.513", "Ti 0.821 -0.678 -1.255", "O 2.455 -0.343 -1.302", "O -2.649 1.294 -1.864", "O 0.143 1.382 -1.607", "F 0.137 -0.878 -2.983", "F 0.769 -2.556 -0.990", "N 4.165 0.288 0.744", "O -3.786 0.105 0.295", "O -1.606 -3.683 -0.464", "O -1.904 -1.541 1.068", "H 0.007 3.363 0.847", "H 2.292 0.658 3.557", "H 0.520 1.810 -2.392", "H -0.927 -0.964 0.801", "H -2.935 2.212 -1.986", "H 0.327 1.984 -0.821", "H -1.671 1.342 -1.774", "H 3.574 0.038 -0.093", "H 4.797 -0.485 0.972", "H 4.720 1.126 0.543", "H 3.512 0.473 1.549", "H -3.406 0.558 -0.503", "H -4.596 -0.328 -0.016", "H -0.720 -3.379 -0.769", "H -2.160 -3.694 -1.260", "H -2.671 -0.955 0.770", "H -1.908 -2.365 0.497"], "intermediate 3": ["O 2.124 2.982 1.439", "Ti 0.844 1.888 0.698", "O 0.918 0.534 2.040", "O 1.806 1.648 -0.923", "O -0.457 0.579 -0.251", "Ti -2.385 -0.051 -0.061", "O -2.680 -0.246 -1.690", "O -1.680 -0.142 2.293", "O -1.530 -2.044 0.169", "F -2.875 1.752 0.294", "F -3.952 -0.729 0.722", "N 1.830 -1.116 -1.574", "O -0.541 3.082 0.840", "O -0.572 -1.340 -3.082", "O 0.988 -1.964 1.038", "H 3.087 2.886 1.460", "H 1.444 0.726 2.832", "H -0.593 -2.067 0.519", "H -0.278 0.608 -1.202", "H -0.728 0.118 2.351", "H -1.512 -2.535 -0.667", "H -2.161 0.515 2.817", "H 1.658 -1.577 -0.660", "H 2.652 -1.522 -2.030", "H 0.985 -1.233 -2.178", "H 1.974 -0.096 -1.399", "H 2.619 2.166 -1.025", "H -1.436 2.729 0.636", "H -0.540 -0.912 -3.950", "H -1.350 -0.933 -2.623", "H 1.309 -2.626 1.669", "H 1.037 -1.084 1.496"], "saddle 4": ["O -1.512 1.840 -2.400", "Ti -1.583 0.669 -0.964", "O -1.488 -0.880 0.581", "O -0.976 -1.088 -2.325", "O 0.334 0.741 -0.725", "Ti 2.150 -1.414 -0.062", "O 3.419 -2.685 0.255", "O 0.893 -2.465 -1.028", "O 0.910 -1.457 1.402", "F 3.074 -0.061 0.884", "F 2.589 -0.574 -1.664", "N 1.320 2.059 1.424", "O -3.280 -0.037 -1.338", "O -1.044 1.486 2.941", "O -2.053 1.836 0.420", "H -2.306 1.952 -2.947", "H -1.969 -1.702 0.407", "H -0.599 -0.764 -3.158", "H 3.296 -3.584 -0.090", "H 0.362 -3.103 -0.526", "H -0.572 -1.133 0.924", "H 0.912 0.657 -1.498", "H 0.941 1.671 0.516", "H 2.177 1.531 1.632", "H 1.527 3.059 1.347", "H 0.600 1.896 2.157", "H -3.377 -0.815 -1.907", "H 1.163 -0.916 2.165", "H -1.088 0.543 3.158", "H -2.082 2.790 0.245", "H -0.245 -1.614 -1.889", "H -1.493 1.562 2.062"], "the products' complex": ["O 0.491 2.071 -0.398", "Ti 1.713 1.316 -1.530", "O 1.140 -0.288 -2.339", "O 3.528 1.684 -1.339", "O 1.413 2.397 -2.986", "Ti -1.330 -0.850 1.672", "O 0.346 -0.934 1.594", "O -3.807 -0.595 1.564", "O -1.597 0.387 -0.133", "F -1.589 0.878 2.491", "F -1.707 -1.743 3.275", "N 0.435 -2.683 -1.116", "O 0.563 2.436 2.253", "O -1.750 -2.310 0.479", "O 2.246 -0.088 0.069", "H 0.611 2.265 0.574", "H 0.695 -1.775 -1.575", "H -1.594 -0.159 -0.934", "H 1.871 2.326 -3.838", "H -4.074 0.144 2.133", "H -0.863 1.048 -0.263", "H -4.286 -1.362 1.917", "H 0.698 -0.204 -3.198", "H 1.195 -2.971 -0.491", "H -0.454 -2.570 -0.551", "H 0.305 -3.405 -1.831", "H -0.252 1.908 2.432", "H 0.348 3.339 2.530", "H -2.657 -2.409 0.155", "H 3.906 2.344 -1.940", "H 1.502 -0.420 0.674", "H 2.956 0.223 0.651"], "saddle 5": ["O -1.729 0.833 -2.457", "Ti -1.128 0.052 -0.848", "O -0.752 -1.479 0.637", "O -0.341 -1.595 -2.063", "O 0.353 0.814 -0.590", "Ti 2.766 -0.477 -0.189", "O 2.762 0.534 -1.728", "O 2.041 -2.017 -1.093", "O 1.700 -1.088 1.309", "F 3.202 0.985 0.959", "F 4.447 -1.148 -0.053", "N 0.879 2.428 1.536", "O -1.271 1.209 2.929", "O -3.095 -1.477 -1.080", "O -2.242 0.944 0.429", "H -2.568 0.515 -2.824", "H 0.216 -1.395 0.943", "H 0.602 -1.797 -1.755", "H 1.900 0.975 -1.854", "H 1.915 -2.806 -0.542", "H 1.728 -0.483 2.066", "H -3.930 -0.995 -1.186", "H 0.633 1.941 0.636", "H 1.840 2.138 1.763", "H 0.829 3.446 1.436", "H 0.199 2.100 2.254", "H -0.887 -2.400 0.368", "H -1.706 1.102 2.039", "H -3.018 -2.019 -1.882", "H -3.193 0.758 0.401", "H -0.278 -1.363 -3.002", "H -1.875 1.764 3.444"]}, "notes_on_the_results": {"doubts": ["The structures' own method gives a barrier 51 kJ/mol lower, so ωB97M-V's own saddle may lie elsewhere."]}, "run_times": ["search by a learned potential (OrbMol-v2) plus a model of solvation (32 atoms): 942 s on 32 vCPUs (AMD EPYC).", "convergence of saddles, with the descents to their ends, by B3LYP-D4 in C-PCM water, in PySCF, 20 runs (32 atoms): 579 to 4,601 s each on 16 vCPUs (AMD EPYC, Intel Xeon).", "relaxation of the lowest candidates by B3LYP-D4 in C-PCM water, in PySCF, 16 runs (32 atoms): 194 to 1,125 s each on 16 vCPUs (AMD EPYC, Intel Xeon).", "search by a learned potential (OrbMol-v2) plus a model of solvation, 5 runs (15 to 32 atoms): 144 to 2,767 s each on 16 vCPUs (AMD EPYC).", "vibrations by B3LYP-D4 in C-PCM water, in PySCF, 12 runs (32 atoms): 1,147 to 1,746 s each on 32 vCPUs (AMD EPYC, Intel Xeon).", "def2-TZVPD single points in PySCF, in four functionals in SMD water, and in ωB97M-V also in C-PCM and a vacuum, 28 runs (32 atoms): 1,128 to 5,633 s each on 8 vCPUs (AMD EPYC, Intel Xeon).", "relaxation of the lowest candidates by B3LYP-D4 in C-PCM water, in PySCF (15 atoms): 377 s on 8 vCPUs (Intel Xeon).", "vibrations by B3LYP-D4 in C-PCM water, in PySCF, 3 runs (15 to 17 atoms): 160 to 313 s each on 16 vCPUs (AMD EPYC).", "relaxation of the lowest candidates by B3LYP-D4 in C-PCM water, in PySCF, 6 runs (2 to 17 atoms): 12 to 290 s each on 4 vCPUs (AMD EPYC).", "def2-TZVPD single points in PySCF, in four functionals in SMD water, and in ωB97M-V also in C-PCM and a vacuum, 6 runs (2 to 17 atoms): 11 to 500 s each on 4 vCPUs (AMD EPYC).", "search by a learned potential (OrbMol-v2) plus a model of solvation, 3 runs (2 to 9 atoms): 11 to 205 s each on 4 vCPUs (AMD EPYC, Intel Xeon).", "vibrations by B3LYP-D4 in C-PCM water, in PySCF, 3 runs (2 to 9 atoms): 7 to 149 s each on 4 vCPUs (AMD EPYC)."]}